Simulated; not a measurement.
{"formula": "K5ClF4", "space_group": "R-3m", "property": "electric field gradients and quadrupole couplings", "method": {"name": "r²SCAN", "program": "dft", "known_error": "In our tests on 74 crystals, 83 quadrupole couplings of various elements lay typically 10% from the measured ones, and within 25% four times in five, though small ones can be far off."}, "notes": ["The gradients are for atoms at rest. Vzz is the tensor's principal value of largest size. A coupling is the size of eQVzz/h, for the isotope's tabulated quadrupole moment Q (Stone, IAEA, INDC(NDS)-0833, 2021). A site's number counts its element's sites in the structure's order.", "The remaining notes are on the crystal's structure and ground state.", "The gap of a halide in r²SCAN is typically 25 to 35% too narrow, by our tests."], "structure": {"cell": {"a": 3.892, "c": 47.742}, "sites": [["K", "3a", 0, 0, 0], ["K", "6c", 0, 0, 0.2093], ["K", "6c", 0, 0, 0.3952], ["Cl", "3b", 0, 0, 0.5], ["F", "6c", 0, 0, 0.0929], ["F", "6c", 0, 0, 0.3024]], "relaxed_in": "r²SCAN", "starting_structure": "a calculated one from the Alexandria database"}, "values": {"sites": {"K1": {"Vzz_1e21_V_per_m2": 0.94, "asymmetry": 0.0, "isotope": "39K", "quadrupole_coupling_size_MHz": 1.38, "highest_NQR_line_MHz": 0.688}, "K2": {"Vzz_1e21_V_per_m2": -0.83, "asymmetry": 0.0, "isotope": "39K", "quadrupole_coupling_size_MHz": 1.22, "highest_NQR_line_MHz": 0.608}, "K3": {"Vzz_1e21_V_per_m2": 0.95, "asymmetry": 0.0, "isotope": "39K", "quadrupole_coupling_size_MHz": 1.39, "highest_NQR_line_MHz": 0.693}, "Cl": {"Vzz_1e21_V_per_m2": 2.94, "asymmetry": 0.0, "Vzz_axis": "along c", "isotope": "35Cl", "quadrupole_coupling_size_MHz": 5.81, "highest_NQR_line_MHz": 2.9}, "F1": {"Vzz_1e21_V_per_m2": -0.26, "asymmetry": 0.0}, "F2": {"Vzz_1e21_V_per_m2": -0.199, "asymmetry": 0.0}}}, "ground_state": {"method": "r²SCAN", "program": "dft", "energy_above_hull_meV_per_atom": 27, "magnetic_order": "none"}, "notes_on_the_results": {"notes": ["By Löwdin's projections, Cl's p orbital along the axis of Vzz holds 1.92 electrons, and the two across it 1.94 each on average. These counts move charge from anions to cations, so they compare only between sites with like neighbours, and to about 0.03 electron. In our tests an imbalance of under 0.2 electron followed the gradient poorly."]}, "run_times": {"this_property": ["r²SCAN single point with electric field gradients (10 atoms, 200 k-points): 15 s on 4 vCPUs (Intel Xeon).", "r²SCAN single point (10 atoms, 200 k-points): 18 s on 4 vCPUs (Intel Xeon).", "Together these used 2.2 vCPU-minutes."]}}